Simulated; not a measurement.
{"formula": "MgAu2F12", "space_group": "P-4m2", "property": "refractive index and optical absorption", "method": {"name": "r²SCAN+rVV10 by independent particles, moved to HSE06's gap, without excitons, local fields, phonons or spin–orbit coupling", "program": "dft", "known_error": "In our tests on 54 crystals with direct gaps over 1.2 eV, it missed the refractive index measured below the gap by 3% on average, while Abbe numbers were about a quarter too high, and absorption near the edge was often only half the measured."}, "notes": ["Local fields would lower the index and the absorption most for light polarised perpendicular to its layers. In our tests on four layered semiconductors, that index less the one within the layers was 0.2 to 0.6 too high, so a large birefringence may be half the real one, and a small one many times too small or of the wrong sign. If p, d or f levels of Au form a band edge, spin–orbit coupling mixes them, which can brighten a weak or forbidden transition, though not one that parity forbids, and can shrink the spread between polarisations.", "If this gap lies between the filled and the empty d levels of Au, excitations within that shell can absorb light far below it.", "The onsets share the error of HSE06's gap. In our one test on a compound with trivalent Cu, Ag or Au, the mixed-valent AgO, HSE06's gap was a few tenths of an eV narrower than the measured one, though it often overstates other metals' gaps between d levels.", "The remaining notes are on the crystal's structure and ground state.", "In our tests on compounds of Rh, Ir, Pd, Pt or Au with oxygen or a halogen, the gap in r²SCAN+rVV10 was typically 30 to 50% narrower than HSE06's, which may itself be too wide."], "caution": "The crystal's structure or ground state is in some doubt; see the notes after the results.", "values": {"refractive_index_at_long_wavelengths": 1.77, "electronic_permittivity": 3.12, "refractive_index_at_589_nm": 1.83, "refractive_index_at_589_nm_by_polarisation": {"across c": 1.85, "along c": 1.79}, "birefringence_at_long_wavelengths": 0.044, "birefringence_at_589_nm": 0.066, "abbe_number": 16, "onset_of_direct_absorption_at_1_per_μm_eV": 3.64, "onset_above_band_gap_eV": 0.12, "onset_of_direct_absorption_at_10_per_μm_eV": 3.88, "direct_absorption_at_589_nm_per_μm": 0, "efficiency_of_an_ideal_solar_cell_0.5_μm_thick_by_direct_absorption_percent": 0.8}, "structure": {"cell": {"a": 5.925, "c": 6.419}, "sites": [["Mg", "1a", 0, 0, 0], ["Au", "2g", 0, 0.5, 0.2173], ["F", "2g", 0, 0.5, 0.5123], ["F", "2g", 0, 0.5, 0.9209], ["F", "8l", 0.2012, 0.2461, 0.205]], "relaxed_in": "r²SCAN+rVV10", "starting_structure": "a calculated one from the Materials Project"}, "ground_state": {"method": "r²SCAN+rVV10", "program": "dft", "energy_above_hull_meV_per_atom": 141, "magnetic_order": "none"}, "notes_on_the_results": {"notes": ["Every transition is moved up by 1.58 eV, which makes the least direct gap 3.53 eV, as in HSE06. That is also its band gap.", "The transition across r²SCAN+rVV10's least direct gap, at M, is weak: its Kane energy 2|p|²/m is 0.02 eV, as a mean over polarisations (0.03 across c and 0.00 along c). That is summed over the 2 transitions within about 0.03 eV of the lowest. The first transition at that point whose mean Kane energy is 1 eV or more lies 1.62 eV higher.", "Some polarisation reaches 1 per μm at 3.62 eV, and at 3.83 eV all of them do, a spread of 0.22 eV. By axis, it is first reached at 3.62 eV across c and 3.83 eV along c.", "Up to 11 eV, the mean ε₂, smoothed by 0.1 eV, has 5 peaks, of which the lowest in energy and the most prominent are 2.1 at 4.1 eV, 3.1 at 5.3 eV, 4.0 at 6.2 eV and 6.3 at 7.6 eV.", "Spin–orbit coupling, which is left out, narrows the band gap by 0.06 eV, but hardly changes the least direct one.", "In hindsight, the test on AgO probably shows no error of HSE06's.", "The remaining notes are on the crystal's structure and ground state.", "The crystal lies 141 meV per atom above another structure of this formula, one built by analogy with a form of CdAu₂F₁₂, in space group C2/c."]}, "run_times": {"this_property": ["HSE06 single point with band energies, 2 runs (15 atoms, 54 k-points): 20 s (bands at 1 k-point) and 21 s (bands at 4 k-points) on 16 vCPUs.", "r²SCAN+rVV10 single point with independent-particle optics (15 atoms, 5×5×5 k-mesh, 114 bands, k·p interpolation between the k-points): 76 s on 4 vCPUs (Intel Xeon).", "r²SCAN+rVV10 single point with independent-particle optics (15 atoms, 5×5×5 k-mesh, 1 k-point for the optics, 23 empty bands): 43 s on 4 vCPUs (Intel Xeon).", "Together these used 19 vCPU-minutes."]}}